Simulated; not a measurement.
{"step": "CH2CH* → CH2C* + H*", "face": "Ti₅Si₃(0001)", "about": "Part of a network of reactions for the thermal atomic layer deposition of Ti5Si3 on itself. The slab was cut from the crystal at rev-vdW-DF2's lattice (a = 7.444, c = 5.105 Å), and is 7.7 Å thick, with its lowest 53% of atoms held and Si and Ti outermost. In rev-vdW-DF2 it had the lowest surface energy of 13 endings of 3 low-index faces that aren't polar, each in its smallest cell, at chemical potentials midway between those of the film's equilibria with its two neighbouring solids. It's a magnet in rev-vdW-DF2, with up to 0.3 μB on an atom, and the learned potentials that proposed its structures take no spin. In rev-vdW-DF2's tests of this slab with Cl, CO and an adatom, a finer k-mesh than the energies' moved an energy of adsorption by up to 0.005 eV (0.2%), and more held layers by 0.08 eV (3.8%), where the percentages are of those energies' mean size. The moments lie in the slab's held underside, and the calculated crystal has none. They vary by a few μB a cell with the method and the k-mesh, at little cost in energy. r²SCAN+rVV10 would make the clean slab a stronger magnet, and 10 meV an atom lower than without spin, but that state isn't used.", "method": "Plane-wave PAW DFT in our DFT code. rev-vdW-DF2 made the structures and vibrations, from starts that learned potentials proposed, and r²SCAN+rVV10, optB88-vdW and RPBE are single points on those structures. optB88-vdW is close kin to rev-vdW-DF2, so their agreement shows little, and RPBE has no dispersion, so it binds large fragments too weakly. A star marks what is adsorbed. Each fragment is alone in its cell on a clean face, where a film that grows is crowded and rough. Energies are electronic, with no zero-point energy unless they say so. The slab is Ti54Si36, with its lowest 48 atoms held, in a cell of 1.44 nm² by 25 Å, with a dipole correction. Its k-mesh is 2×2 shifted for structures and 3×3 shifted for energies, which are extrapolated from a Gaussian smearing of 0.2 eV. Each energy had a search for lower electronic states. rev-vdW-DF2's also tested for a magnet, and the other methods have spin only where it found one. Wavenumbers are with the slab held still, so by the reduced mass the stretch of a bond to one of its atoms is too low, by up to about half where that atom is much the lighter. Reactants and products are each at their lowest found, and apart, from runs that aren't among those timed here. Atoms count as bonded within 1.22 times the sum of their covalent radii plus 0.1 Å, and hollows of different stacking aren't told apart.", "search": "The learned potential PET-MAD began 18 scans and 40 guesses with the bonds half made, and refined the lowest, which it also tried at 24 other places. Another learned potential climbed from 32 copies of the lowest tops. DFT tried 3 of the lowest paths, and a lower one may exist. Moves between sites and conformers are taken to be faster than the step. One calculator jumped between all these structures, which is the likely cause of any warning on its trajectory's energy.", "known_errors": ["Against 15 barriers of small molecules on Ru, Rh, Ir and NiAl, derived from measurements (three are those of functionals that match molecular beams, one of them RPBE), the mean absolute error was 0.41 eV (46% of the mean size) in rev-vdW-DF2, 0.50 (55%) in r²SCAN+rVV10, 0.35 (39%) in optB88-vdW and 0.16 (18%) in RPBE. On average rev-vdW-DF2 put the 7 from the gas 0.56 eV (77%) too low, the 5 splittings on the surface 0.29 eV (31%) too low and the 3 recombinations 0.28 eV (22%) too high. In rev-vdW-DF2, 29 differences between them of over 0.2 eV (0.87 on average) were 58% off, and 86% had the right sign. So rev-vdW-DF2 missed our pass mark (0.2 eV and 25%, with differences under 50% off and 85% right in sign). RPBE met it. Trends between faces are barely tested. No measured case had a halogen, a precursor or a large ligand, or was on Mo or a silicide.", "A random 162 steps were searched again on PET-MAD alone, about three times as hard and from another seed. In rev-vdW-DF2 its top was over 0.1 eV lower (about 14% of a typical barrier) in 24, and that much higher in 11. Only 10 of the lower ones were converged saddles that lead to the products, and those were at most 0.5 eV lower.", "As a test of the program alone, VASP made r²SCAN+rVV10 single points on the same structures for 1099 steps of smaller fragments without spin. Its barriers differed from our DFT code's by a mean 0.004 eV (0.6% of their mean size), and by at most 0.03."], "outcome": "The top is a saddle that was converged on DFT's forces, with a negative curvature along its mode. DFT relaxations from its two sides gave the structures before and after it. Those could stop at 0.05 eV/Å, so either may be a shelf and no true minimum.", "top_above_the_reactants_eV": {"rev-vdW-DF2": 0.82, "r²SCAN+rVV10": 0.83, "optB88-vdW": 0.76, "RPBE": 0.66, "range": "0.17 eV, 22% of their mean size (0.07 eV without RPBE)"}, "reaction_energy_eV": {"rev-vdW-DF2": -0.96, "r²SCAN+rVV10": -1.0, "optB88-vdW": -0.91, "RPBE": -0.43, "range": "0.57 eV, 69% of their mean size (0.09 eV without RPBE)", "signs": "agree"}, "rates": {"about": "By transition-state theory, at kT/h over the highest in free energy of the top and the two sides, with no tunnelling, diffusion or count of equivalent paths. Where two fragments meet, a constant is per site, and is to be multiplied by both coverages. The adsorbate's atoms vibrate harmonically on a rigid slab, with imaginary modes and those under 50 cm⁻¹ raised to that, which understates the entropy of what is loosely bound.", "°C": [200, 300, 400], "forward": {"rev-vdW-DF2_zero_point_change_to_the_top_eV": -0.09, "rev-vdW-DF2_prefactor_over_the_top_at_300_°C_per_s": "1.3e+13", "log10_rate_constant_per_s": {"rev-vdW-DF2": [5.2, 6.6, 7.7], "r²SCAN+rVV10": [5.1, 6.6, 7.6], "optB88-vdW": [5.8, 7.2, 8.1], "RPBE": [7.0, 8.1, 8.9], "range": [1.9, 1.5, 1.3], "range_without_RPBE": [0.7, 0.6, 0.5]}}, "backward": {"rev-vdW-DF2_zero_point_change_to_the_top_eV": 0.01, "rev-vdW-DF2_prefactor_over_the_top_at_300_°C_per_s": "2.2e+13", "log10_rate_constant_per_s": {"rev-vdW-DF2": [-5.9, -2.5, -0.1], "r²SCAN+rVV10": [-6.3, -2.8, -0.4], "optB88-vdW": [-4.7, -1.5, 0.8], "RPBE": [1.6, 3.7, 5.2], "range": [7.9, 6.5, 5.6], "range_without_RPBE": [1.6, 1.3, 1.2]}}}, "in_rev-vdW-DF2": {"apart": {"CH2CH*": "C to 3 Ti; C to 1 Si and 2 Ti; H to 1 Ti", "CH2C*": "C to 6 Ti; C to 3 Ti; H to 1 Ti (×2)", "H*": "H to 3 Ti"}, "along_the_path": {"before": {"eV_against_the_top_on_the_structures_mesh": -0.3, "parting_C1–H2_Å": 1.14, "bonded": "C to 1 Si and 2 Ti; H to 1 Ti; C to 1 Ti"}, "top": {"eV_against_the_top_on_the_structures_mesh": 0.0, "parting_C1–H2_Å": 1.42, "bonded": "C to 1 Si and 2 Ti; H to 3 Ti; C to 1 Ti"}, "after": {"eV_against_the_top_on_the_structures_mesh": -0.3, "parting_C1–H2_Å": 2.12, "bonded": "C to 1 Si and 2 Ti; H to 3 Ti; C to 1 Ti"}}, "at_the_top": {"bonds_to_the_slab_Å": {"C1–Ti(s)": [2.03, 2.23], "C1–Si(s)": [2.04], "H2–Ti(s)": [1.85, 2.05, 2.12], "C3–Ti(s)": [2.32]}, "own_bonds_Å": {"C1–C3": 1.41, "C3–H4": 1.09, "C3–H5": 1.09}, "bader_charge_e": -1.45, "bader_charges_e": {"C1": -0.97, "H2": -0.32, "C3": -0.23, "H4": 0.04, "H5": 0.03}, "work_function_eV": {"clean": 4.54, "with_it": 4.54}, "d_band_centre_of_the_bonded_atoms_when_clean_eV": 0.95, "moment_of_the_cell_μB": {"clean": 2.07, "with_it": 0.74}, "largest_move_of_a_slab_atom_Å": 0.13, "wavenumbers_cm-1": "530i 174 251 345 405 475 556 744 872 980 1241 1390 1406 3006 3088", "structure_Å": "C1 0.00 0.00 1.24; H2 -1.12 0.64 0.64; C3 -0.63 -0.90 2.12; H4 -0.10 -1.79 2.46; H5 -1.41 -0.54 2.79; Ti(s) -1.27 -1.28 -0.08; Ti(s) 0.34 1.51 -0.08; Si(s) 1.29 -0.85 -0.10; Ti(s) -2.83 1.53 -0.25"}}, "doubts": ["Some of these results are doubtful; see the notes after them."], "notes_on_the_results": {"doubts": ["CH2CH* has no spin in r²SCAN+rVV10, which would make the slab a stronger magnet. Its energy includes rev-vdW-DF2's change with spin less the clean slab's, of 0.00 eV.", "CH2CH* had the program's warning on its electronic state: unconfirmed state.", "CH2C* has no spin in r²SCAN+rVV10, which would make the slab a stronger magnet. Its energy includes rev-vdW-DF2's change with spin less the clean slab's, of -0.01 eV.", "CH2C* had the program's warning on its electronic state: changed order, unconfirmed state.", "CH2C* has an atom of C sunk below the slab's outer ones, and lies 0.22 eV in rev-vdW-DF2 under its lowest pose without that. Sites under a face weren't sought, so another face's or fragment's may have been missed.", "H* has no spin in r²SCAN+rVV10, which would make the slab a stronger magnet. Its energy includes rev-vdW-DF2's change with spin less the clean slab's, of -0.03 eV.", "H* had the program's warning on its electronic state: changed order, unconfirmed state.", "The top has no spin in r²SCAN+rVV10, which would make the slab a stronger magnet. Its energy includes rev-vdW-DF2's change with spin less the clean slab's, of -0.02 eV.", "The top had the program's warning on its electronic state: unconfirmed state."]}, "run_times": ["a search for a fragment's poses with the learned potential PET-MAD (95 atoms): 347 s on 16 vCPUs (AMD EPYC).", "a search for a step's saddles with the learned potential PET-MAD (95 atoms): 532 s on 16 vCPUs (AMD EPYC).", "rev-vdW-DF2 search for a saddle and its ends in our DFT code, with the learned potential PET-MAD choosing the steps, 2 runs (95 atoms): 1,351 to 2,082 s each on 16 vCPUs (AMD EPYC).", "rev-vdW-DF2 relaxation of a slab in our DFT code (90 atoms): 360 s on 16 vCPUs (AMD EPYC).", "rev-vdW-DF2 single point on a slab in our DFT code, with a search for lower electronic states, 5 runs (90 to 95 atoms): 38 to 9,352 s each on 16 vCPUs (AMD EPYC, Intel Xeon).", "r²SCAN+rVV10 single point on a slab in our DFT code, with a search for lower electronic states, 2 runs (90 to 95 atoms): 234 to 334 s each on 16 vCPUs (AMD EPYC, Intel Xeon).", "optB88-vdW single point on a slab in our DFT code, with a search for lower electronic states, 2 runs (90 to 95 atoms): 889 to 1,482 s each on 16 vCPUs (AMD EPYC).", "RPBE single point on a slab in our DFT code, with a search for lower electronic states, 2 runs (90 to 95 atoms): 1,175 to 2,891 s each on 16 vCPUs (AMD EPYC, Intel Xeon).", "searches for saddles and their ends with a learned potential, and not DFT (95 atoms): 23 s on one shared H100.", "rev-vdW-DF2 force constants of an adsorbate by finite differences in our DFT code (95 atoms): 930 s on 16 vCPUs (AMD EPYC)."]}